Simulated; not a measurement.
{"series": "Ions by the loss of PF3 from RuHₙ(PF3)3, in the gas", "what_changes": "the number of H ligands, n", "about": "These values are gathered from the members' own records, and the series may have further members that aren't given here. A pair of members is compared in the methods that have both. The methods disagree on it if two put it in opposite orders, each by more than any stated margin, and it's otherwise too close to tell if one is within that margin. Signs are counted likewise. A percentage is null where the mean size is within the margin. Agreement between methods doesn't show that they're right.", "quantities": [{"quantity": "the threshold at 0 K of dissociative attachment, with the electron on what is lost, in eV", "methods_and_checks": ["A threshold is the least energy that an electron has to bring for the parts at rest, with no barrier or resonance calculated, and a negative one means that the step gives out energy. Single points in PySCF, in a triple-zeta basis with diffuse functions (quadruple zeta for CCSD(T)), on ωB97X-D3(BJ) structures, with a shared spin–orbit shift and, unless the value is vertical, zero-point energy. A member may never have been made. Each ion has the lowest form that any start reached. Other isomers weren't searched for, and may lie lower. Thresholds of attachment aren't checked against measurements."], "members": [{"member": "e⁻ + Ru(PF3)3 → Ru(PF3)2 + PF3⁻", "note": "The methods disagree on the spin of Ru(PF3)2: the singlet is lower in r²SCAN-D4 and B2GP-PLYP-D3(BJ), by up to 0.31 eV. The relaxed Ru(PF3)2 is taken as the triplet in every method. The triplet of Ru(PF3)3 lies too close to its singlet to be sure of its spin.", "ωB97M-V": 1.91, "PBE0-D3(BJ)": 1.9, "r²SCAN-D4": 1.98, "B2GP-PLYP-D3(BJ)": 2.39}, {"member": "e⁻ + RuH(PF3)3 → RuH(PF3)2 + PF3⁻", "ωB97M-V": 1.97, "PBE0-D3(BJ)": 1.96, "r²SCAN-D4": 1.96, "B2GP-PLYP-D3(BJ)": 2.16}, {"member": "e⁻ + RuH2(PF3)3 → RuH2(PF3)2 + PF3⁻", "ωB97M-V": 2.09, "PBE0-D3(BJ)": 2.1, "r²SCAN-D4": 2.11, "B2GP-PLYP-D3(BJ)": 2.34}], "agreement": {"margin": 0.05, "all methods": {"on_each_member's_sign": {"agree": 3, "disagree": 0}, "on_each_pair's_order": {"agree": 1, "disagree": 1, "too_close_to_tell": 1}}, "PBE0-D3(BJ) against ωB97M-V": {"on_each_member's_sign": {"agree": 3, "disagree": 0}, "on_each_pair's_order": {"agree": 3, "disagree": 0}, "mean_difference": -0.00333, "mean_absolute_difference_as_percent_of_the_mean_size": 0.5, "mean_absolute_difference_in_changes_between_members_as_percent_of_their_mean_size": 11.1}, "r²SCAN-D4 against ωB97M-V": {"on_each_member's_sign": {"agree": 3, "disagree": 0}, "on_each_pair's_order": {"agree": 2, "disagree": 0, "too_close_to_tell": 1}, "mean_difference": 0.0267, "mean_absolute_difference_as_percent_of_the_mean_size": 1.7, "mean_absolute_difference_in_changes_between_members_as_percent_of_their_mean_size": 44.4}, "B2GP-PLYP-D3(BJ) against ωB97M-V": {"on_each_member's_sign": {"agree": 3, "disagree": 0}, "on_each_pair's_order": {"agree": 1, "disagree": 1, "too_close_to_tell": 1}, "mean_difference": 0.307, "mean_absolute_difference_as_percent_of_the_mean_size": 15.4, "mean_absolute_difference_in_changes_between_members_as_percent_of_their_mean_size": 161.1}}}, {"quantity": "the threshold at 0 K of dissociative ionisation, in eV", "methods_and_checks": ["A threshold is the least energy that an electron has to bring for the parts at rest, with no barrier or resonance calculated, and a negative one means that the step gives out energy. Single points in PySCF, in a triple-zeta basis with diffuse functions (quadruple zeta for CCSD(T)), on ωB97X-D3(BJ) structures, with a shared spin–orbit shift and, unless the value is vertical, zero-point energy. A member may never have been made. Each ion has the lowest form that any start reached. Other isomers weren't searched for, and may lie lower. The check that follows covers only the members that are marked as within it. On 16 measured thresholds of dissociative ionisation (of halomethanes, three hydrides and three carbonyls), ωB97M-V is off by a mean of 0.25 eV (2.1%), which passes the limit of 3% that was set beforehand, as do its trends."], "members": [{"member": "e⁻ + Ru(PF3)3 → Ru(PF3)2⁺ + PF3 + 2 e⁻", "note": "The triplet of Ru(PF3)3 lies too close to its singlet to be sure of its spin.", "ωB97M-V": 8.67, "PBE0-D3(BJ)": 8.87, "r²SCAN-D4": 8.98, "B2GP-PLYP-D3(BJ)": 9.26}, {"member": "e⁻ + RuH(PF3)3 → RuH(PF3)2⁺ + PF3 + 2 e⁻", "ωB97M-V": 8.72, "PBE0-D3(BJ)": 8.88, "r²SCAN-D4": 8.9, "B2GP-PLYP-D3(BJ)": 8.96}, {"member": "e⁻ + RuH2(PF3)3 → RuH2(PF3)2⁺ (rearranged) + PF3 + 2 e⁻", "note": "RuH2(PF3)2⁺ has 1 new H–H contact at a bonding distance (0.99 Å). So this value isn't comparable with an intact ion's.", "ωB97M-V": 9.9, "PBE0-D3(BJ)": 10.06, "r²SCAN-D4": 10.21, "B2GP-PLYP-D3(BJ)": 10.4}], "agreement": {"margin": 0.05, "all methods": {"on_each_member's_sign": {"agree": 3, "disagree": 0}, "on_each_pair's_order": {"agree": 2, "disagree": 0, "too_close_to_tell": 1}}, "PBE0-D3(BJ) against ωB97M-V": {"on_each_member's_sign": {"agree": 3, "disagree": 0}, "on_each_pair's_order": {"agree": 2, "disagree": 0, "too_close_to_tell": 1}, "mean_difference": 0.173, "mean_absolute_difference_as_percent_of_the_mean_size": 1.9, "mean_absolute_difference_in_changes_between_members_as_percent_of_their_mean_size": 3.3}, "r²SCAN-D4 against ωB97M-V": {"on_each_member's_sign": {"agree": 3, "disagree": 0}, "on_each_pair's_order": {"agree": 2, "disagree": 0, "too_close_to_tell": 1}, "mean_difference": 0.267, "mean_absolute_difference_as_percent_of_the_mean_size": 2.9, "mean_absolute_difference_in_changes_between_members_as_percent_of_their_mean_size": 10.6}, "B2GP-PLYP-D3(BJ) against ωB97M-V": {"on_each_member's_sign": {"agree": 3, "disagree": 0}, "on_each_pair's_order": {"agree": 2, "disagree": 0, "too_close_to_tell": 1}, "mean_difference": 0.443, "mean_absolute_difference_as_percent_of_the_mean_size": 4.9, "mean_absolute_difference_in_changes_between_members_as_percent_of_their_mean_size": 28.5}}}, {"quantity": "the threshold at 0 K of dissociative attachment, with the electron on what remains, in eV", "methods_and_checks": ["A threshold is the least energy that an electron has to bring for the parts at rest, with no barrier or resonance calculated, and a negative one means that the step gives out energy. Single points in PySCF, in a triple-zeta basis with diffuse functions (quadruple zeta for CCSD(T)), on ωB97X-D3(BJ) structures, with a shared spin–orbit shift and, unless the value is vertical, zero-point energy. A member may never have been made. Each ion has the lowest form that any start reached. Other isomers weren't searched for, and may lie lower. Thresholds of attachment aren't checked against measurements."], "members": [{"member": "e⁻ + Ru(PF3)3 → Ru(PF3)2⁻ + PF3", "note": "The triplet of Ru(PF3)3 lies too close to its singlet to be sure of its spin.", "ωB97M-V": -0.36, "PBE0-D3(BJ)": -0.21, "r²SCAN-D4": -0.15, "B2GP-PLYP-D3(BJ)": -0.16}, {"member": "e⁻ + RuH(PF3)3 → RuH(PF3)2⁻ + PF3", "ωB97M-V": -0.55, "PBE0-D3(BJ)": -0.39, "r²SCAN-D4": -0.39, "B2GP-PLYP-D3(BJ)": -0.63}, {"member": "e⁻ + RuH2(PF3)3 → RuH2(PF3)2⁻ + PF3", "ωB97M-V": -0.26, "PBE0-D3(BJ)": -0.13, "r²SCAN-D4": -0.16, "B2GP-PLYP-D3(BJ)": -0.1}], "agreement": {"margin": 0.05, "all methods": {"on_each_member's_sign": {"agree": 3, "disagree": 0}, "on_each_pair's_order": {"agree": 2, "disagree": 0, "too_close_to_tell": 1}}, "PBE0-D3(BJ) against ωB97M-V": {"on_each_member's_sign": {"agree": 3, "disagree": 0}, "on_each_pair's_order": {"agree": 3, "disagree": 0}, "mean_difference": 0.147, "mean_absolute_difference_as_percent_of_the_mean_size": 37.6, "mean_absolute_difference_in_changes_between_members_as_percent_of_their_mean_size": 10.3}, "r²SCAN-D4 against ωB97M-V": {"on_each_member's_sign": {"agree": 3, "disagree": 0}, "on_each_pair's_order": {"agree": 2, "disagree": 0, "too_close_to_tell": 1}, "mean_difference": 0.157, "mean_absolute_difference_as_percent_of_the_mean_size": 40.2, "mean_absolute_difference_in_changes_between_members_as_percent_of_their_mean_size": 37.9}, "B2GP-PLYP-D3(BJ) against ωB97M-V": {"on_each_member's_sign": {"agree": 3, "disagree": 0}, "on_each_pair's_order": {"agree": 3, "disagree": 0}, "mean_difference": 0.0933, "mean_absolute_difference_as_percent_of_the_mean_size": 37.6, "mean_absolute_difference_in_changes_between_members_as_percent_of_their_mean_size": 96.6}}}]}